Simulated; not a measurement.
{"defect": "interstitial O", "place": "1.7 Å from the electrode's outer plane at interface 1", "stack": "amorphous Al₂O₃ between TaN(001) electrodes with 4.8 more O per nm²", "series": ["Interstitial O, in a stack of amorphous Al₂O₃ between TaN(001) electrodes with 4.8 more O per nm², by its depth", "Interstitial O at the interface, for amorphous Al₂O₃ between electrodes, by the electrode", "Interstitials at interface 1, in a stack of amorphous Al₂O₃ between TaN(001) electrodes with 4.8 more O per nm², by the element"], "model": "The clean cell has 327 atoms and an area of 126 Å², with sides of 11.2 and 11.2 Å. It repeats the electrode and the oxide with no vacuum, so it's a shorted capacitor with two interfaces, whose outer planes of metal are 19.5 Å apart. The electrode is 5 atomic planes of stoichiometric rock-salt TaN(001). It has r²SCAN's lattice. The oxide has 6 O atoms beyond its formula for each interface. So thin a glass lies partly in layers along the electrodes. In r²SCAN this glass's bands lie about 0.4 eV higher in its middle than near its faces, which a charged defect feels, and which the given edges average out. The learned potential PET-MAD melted the oxide and cooled it over 19 ps to its bulk's density, with springs that kept the electrode whole and the layers from mixing. r²SCAN took the lowest of 3 such stacks, tried 28 local disturbances on it (none of the last round lowered it by over 0.06 eV), and relaxed its atoms and period. It is one model, and a real interface has many structures. A barrier comes from a straight line through the oxide's inner potentials, extended towards the metal, though in a glass they can bend. ", "method": "Plane-wave PAW DFT, with waves that fade out about a cutoff of 510 eV and end at 561, a shifted 2×2×1 k-mesh and 0.2 eV of Gaussian smearing, extrapolated to none. The meta-GGA r²SCAN relaxed all the atoms. The screened hybrid HSE06, the meta-GGA LAK and the GGA PBEsol are single points on its structures. Each functional's last run had a search for lower electronic states, and a free spin unless a note says otherwise. A hybrid gives the oxide the widest gap of these, and is the least suited to the metal. The learned potential PET-MAD tried it in 14 voids of this region, and relaxed 28 more starts around the best. r²SCAN relaxed 5 of the resulting forms. Before r²SCAN's lowest form was chosen, another learned potential relaxed 64 distortions of the best so far, and r²SCAN relaxed 2 of the new forms that it gave. The lattice is the clean stack's. Every formation energy includes r²SCAN's step to a 4×4×1 mesh, which is +0.00 eV. The oxide's band edges are its bulk's in the same functional, lined up by the potential at its inner atoms. A glass's lie in the tails of its bands. The cell is neutral, so any charge on the defect comes from the electrodes, whose Fermi level sets it. Every value is for this cell's 8.0 × 10¹³ defects per cm², with no correction to a lone defect. Inside the oxide that density favours smaller charges, lowers a positive defect's levels and raises a negative one's. No value has vibrations or temperature.", "known_errors": "Against 10 measured barriers for electrons, in stacks with stoichiometric interfaces, HSE06 was 1.34 eV off on average (42% of their size), mostly too low. That failed our check, as it did no better between like cases than predicting no change. Against 8 measured barriers for electrons, in stacks with oxidised interfaces, HSE06 was 0.80 eV off on average (25% of their size), mostly too low. That failed our check, as it did no better between like cases than predicting no change. A defect's shift of the barrier had the measured sign in 9 of 9 cases in HSE06, as a median over sites, though 7 of those medians were under 0.1 eV. No formation energy or size of a shift was checked. Where this model's barriers differ from a real gate's, a defect inside the oxide can take another charge there, and its energy differs by about its charge times that. In r²SCAN, doubling the cell's area (at one k-point) lowered the formation energies of charged defects inside the oxide by 0.07 to 0.21 eV in HfO₂ (four cases, averaging 3.5% of their mean size) and by 0.4 to 0.5 eV in SiO₂ (three, 23%). It moved two in amorphous Al₂O₃ by −0.1 and +0.7 eV, the second of which had rebuilt the small cell's glass, and two at an interface by up to 0.06 eV. A harder search, from other random starts, agreed within 0.02 eV in 22 of 23 sampled cases, and lowered one O vacancy in a glass by 1.4 eV (23%). Both used only PET-MAD. Further starts from another learned potential lowered 5 of 50 cases by over 0.1 eV, by a median of 0.4 eV (19%) and up to 4.8, and the method says whether this case had those. No search annealed, so a lower form can still be missed, above all in a glass.", "notes": ["The barrier's shift is this form's, and not the defect's in general. In r²SCAN another form, in which no atom has left its site, is 0.66 eV higher, and at this cell's density shifts it by +0.71 eV instead of +0.40."], "conventions": "A formation energy exchanges atoms with O₂ molecules. Edges and peaks count from the Fermi level, and the near atoms' places from the defect, with z rising through the oxide from interface 1 to 2. The barrier runs from the Fermi level to the oxide's conduction edge. The bands' shift fades towards a far electrode because the two are shorted. The barrier's shift follows that of the bands back to the nearer interface, and a positive one raises the electrode's effective work function. A peak is one in the density of Kohn–Sham states on the oxide's atoms near the defect, between −5 and +2.8 eV, and isn't a charge transition level. An orbital of both spins that lay wholly on those atoms would count as two states.", "formation_energy_eV": {"HSE06": -2.37, "LAK": -2.96, "r²SCAN": -2.9, "PBEsol": -2.69}, "shift_of_that_barrier_eV": {"HSE06": 0.4, "LAK": 0.4, "r²SCAN": 0.4, "PBEsol": 0.38}, "agreement_of_the_functionals": {"formation_energy": "the same sign in all, with a spread of 0.59 eV, or 22% of its mean size", "shift_of_the_barrier": "the same sign in all, with a spread of 0.02 eV, or 5% of its mean size"}, "relaxed_structure": {"r²SCAN": {"bonds_angstrom": {"O328": {"Al168": 1.84, "Ta116": 2.02, "Ta126": 2.05}}, "new_bonds_between_host_atoms_angstrom": {"Al241–O317": 1.83}, "largest_move_of_a_host_atom_angstrom": {"within 5 Å": 0.93, "beyond": 0.13}, "near_atoms_angstrom": {"O328": [0.0, 0.0, 0.0], "Al168": [-0.01, -1.09, 1.48], "Ta116": [-0.98, -1.02, -1.44], "Ta126": [0.71, 1.45, -1.27], "O317": [-1.33, -1.85, 0.31], "O308": [1.29, 1.94, 0.42], "N122": [1.33, -0.52, -1.96], "N106": [-1.44, -1.78], "O320": [-1.18, -0.14, 2.46], "O270": [1.59, -0.42, 2.33], "Al233": [2.33, 0.93, 1.39], "O238": [1.56, -2.63, 0.18], "O316": [3.37, -0.11, 0.27], "O215": [-3.43, 0.32, 0.56], "O237": [-0.12, -2.83, 2.15], "Ta129": [1.7, -2.68, -1.72], "Al142": [-2.9, -0.44, 2.12]}}}, "other_minima_without_the_electronic_search": {"r²SCAN": [{"eV_higher": 0.08, "bonded_to": "two Ta and one Al"}, {"eV_higher": 0.34, "bonded_to": "two Ta and one Al"}, {"eV_higher": 0.61, "bonded_to": "two Al and one Ta"}, {"eV_higher": 0.66, "bonded_to": "two Ta and one Al"}]}, "electrons": {"HSE06": {"those_edges_as_the_layer_of_defects_shifts_them_eV": {"valence": -3.6, "conduction": 1.84}, "peaks_that_it_adds_in_that_gap": "none found", "bader_electrons_gained_by_the_electrode": -1.06, "bader_charges": {"O328": -1.37, "Al168": 2.58, "Ta116": 2.51, "Ta126": 2.68}, "their_changes_from_the_clean_stack": {"Al168": 0.01, "Ta116": 0.13, "Ta126": 0.22}, "spin_on_the_near_atoms_muB": 0.0, "shift_of_the_oxide's_bands_eV_by_distance_from_that_interface": {"4 Å": 0.3, "7 Å": 0.29, "10 Å": 0.23, "13 Å": 0.15, "15 Å": 0.09}}, "LAK": {"those_edges_as_the_layer_of_defects_shifts_them_eV": {"valence": -2.96, "conduction": 1.52}, "peaks_that_it_adds_in_that_gap": "none found", "bader_electrons_gained_by_the_electrode": -1.05, "bader_charges": {"O328": -1.37, "Al168": 2.6, "Ta116": 2.56, "Ta126": 2.71}, "their_changes_from_the_clean_stack": {"Al168": 0.01, "Ta116": 0.11, "Ta126": 0.2}, "spin_on_the_near_atoms_muB": 0.0, "shift_of_the_oxide's_bands_eV_by_distance_from_that_interface": {"4 Å": 0.3, "7 Å": 0.29, "10 Å": 0.23, "13 Å": 0.15, "15 Å": 0.09}}, "r²SCAN": {"those_edges_as_the_layer_of_defects_shifts_them_eV": {"valence": -2.85}, "peaks_that_it_adds_in_that_gap": "none found", "bader_electrons_gained_by_the_electrode": -1.02, "bader_charges": {"O328": -1.35, "Al168": 2.6, "Ta116": 2.47, "Ta126": 2.62}, "their_changes_from_the_clean_stack": {"Al168": 0.01, "Ta116": 0.13, "Ta126": 0.21}, "spin_on_the_near_atoms_muB": 0.0, "shift_of_the_oxide's_bands_eV_by_distance_from_that_interface": {"4 Å": 0.3, "7 Å": 0.29, "10 Å": 0.22, "13 Å": 0.15, "15 Å": 0.09}}, "PBEsol": {"those_edges_as_the_layer_of_defects_shifts_them_eV": {"valence": -2.56, "conduction": 1.05}, "peaks_that_it_adds_in_that_gap": "none found", "bader_electrons_gained_by_the_electrode": -0.97, "bader_charges": {"O328": -1.3, "Al168": 2.54, "Ta116": 2.34, "Ta126": 2.48}, "their_changes_from_the_clean_stack": {"Al168": 0.01, "Ta116": 0.14, "Ta126": 0.19}, "spin_on_the_near_atoms_muB": 0.0, "shift_of_the_oxide's_bands_eV_by_distance_from_that_interface": {"4 Å": 0.28, "7 Å": 0.27, "10 Å": 0.21, "13 Å": 0.14, "15 Å": 0.08}}}, "run_times": ["survey of an interstitial's places with the learned potential PET-MAD (328 atoms): 303 s on 16 vCPUs (AMD EPYC).", "search of the defect's forms with the learned potential PET-MAD (328 atoms): 902 s on 16 vCPUs (AMD EPYC).", "relaxation with r²SCAN, 8 runs (327 to 328 atoms): 197 to 780 s each on 16 vCPUs (AMD EPYC, Intel Xeon).", "single point with r²SCAN, 4 runs (327 to 328 atoms): 277 to 1,118 s each on 32 vCPUs (AMD EPYC, Intel Xeon).", "relaxations with a learned potential, and not DFT (328 atoms): 15 s on one shared H100.", "single point with HSE06, 2 runs (327 to 328 atoms): 200 to 228 s each on one H200.", "single point with LAK, 2 runs (327 to 328 atoms): 797 to 2,837 s each on 32 vCPUs (AMD EPYC, Intel Xeon).", "single point with PBEsol, 2 runs (327 to 328 atoms): 501 to 659 s each on 32 vCPUs (AMD EPYC)."]}